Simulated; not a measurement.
{"film": "amorphous Ga₂O₃", "guest": "Rh", "charge": "+2", "method": "Plane-wave PAW DFT in our DFT code, at Γ, in fixed periodic cells with one added atom of the guest. Many starts were proposed by a learned potential, and r²SCAN found every structure here, with a cutoff of 330 eV, coarse grids and a held total spin. Energies are single points at those structures, with a free spin and the program's search for lower electronic states, in r²SCAN, r²SCAN+rVV10 and PBEsol at 570 eV, and in HSE06 and DD-PBE0 at 510 eV. (The cutoffs are smooth, and the program's warnings quote their upper ends, 10% higher.) Another method may prefer another site, spin or path than r²SCAN's. DD-PBE0 is PBE0 with 1/ε∞ of exact exchange, here 0.29. A full shell with a wide gap was tested for a magnetic state only in r²SCAN. There is no spin–orbit coupling, and no thermal or zero-point term. A cell's highest filled and lowest empty Kohn–Sham levels are given where they lie at the guest, shifted for its images, which can put them outside the gap.", "cells": "The film is modelled by 6 periodic cells, with no surface, which were chosen from 8 for a low energy and a wide gap. First the learned potential PET-MAD-S 1.6 quenched them from the melt at a median rate of about 50 K/ps, with springs to keep hot anions from pairing. r²SCAN, in an earlier build of our DFT code, then aged each by keeping whichever of over 100 local disturbances lowered it, and r²SCAN+rVV10 relaxed it to zero stress. This record uses 2 of them.", "check_against_measurements": "This film and charge haven't been checked. In the method's main check, which it missed, singly charged ions' barriers in SiO₂ and As₂Se₃ were about a quarter too low. Six looser comparisons were from 56% too low to 31% too high, and four disputed or doubtful measurements were missed by factors of 2 to 9.", "known_errors": "Cells' barriers scatter by a median 21% of their mean. A missed chain leaves a barrier too high, and a missed site too low. Searched twice as hard from another seed, 11 barriers under 2.8 eV moved by a mean of 7% (37% at worst). Higher ones are usually too high: 11 moved by a mean of 12% (39% at worst), mostly downwards. The RPA, at r²SCAN's structures, differed from 113 full shells' barriers by a mean of 4%, and VASP's r²SCAN from 14 barriers by 1%. In cells four times as large, 9 barriers at charge +1 moved by a mean of 1.4%, and 3 other saddles weren't found again. Real films have rarer and deeper traps, and other defects, than a few small cells do.", "film_alone": {"atoms_in_a_cell": {"Ga": 42, "O": 63}, "density_g_per_cm3": 5.33, "r²SCAN_permittivity_at_Γ_as_a_median_of_three_cells": {"static": 11.27, "optical": 3.47}, "gap_at_Γ_eV": {"r²SCAN": 2.6, "r²SCAN+rVV10": 2.55, "PBEsol": 1.95, "HSE06": 3.78, "DD-PBE0": 4.93}}, "definitions": "A cell's barrier is the highest top on the lowest chain of hops found that takes the guest from its lowest site to a site at least 10 Å away, and counts from the lowest site. The search, in r²SCAN, pulled the guest from the low sites in many directions, ran elastic bands between some of them, converged the saddles that mattered, and relaxed to both sides of each. The other methods were run only at the first site and r²SCAN's one or two highest tops, so they can miss their own highest. It's that atom's own barrier, with no field and no other defect. The charge is the whole cell's, and the barrier has no correction for its images. The film's strain energy is that of its atoms as they stand, with the guest taken away, over the untouched film. Its lasting change compares the last site with the first, each emptied and relaxed. Two of the film's atoms count as bonded up to 0.33 Å over their covalent radii's sum, unless both are Si, Ge, B or P and they share two or more N, O or C neighbours. A bond is listed as broken or made only if their distance also changes by over 0.5 Å, and a metal's contacts with metals, Si or Ge aren't listed.", "this_charge's_mean_energy_over_the_stablest_at_mid-gap_eV": {"r²SCAN": 0.0, "HSE06": 0.0}, "methods_spread_percent_of_r²SCAN's": 7, "methods_agree_on_the_cells'_order": true, "rates": {"about": "log₁₀ of the rate a second of such a move, from each method's mean barrier, with an assumed prefactor of 10¹³ a second, no field, and the film and the charge unchanged. An error of 0.2 eV is 1.5 powers of ten at 400 °C.", "100 °C": {"r²SCAN": -33.5, "r²SCAN+rVV10": -33.5, "PBEsol": -31.0, "HSE06": -34.1, "DD-PBE0": -34.4, "r²SCAN's_slowest_and_fastest_cells": [-38.8, -28.2]}, "400 °C": {"r²SCAN": -12.8, "r²SCAN+rVV10": -12.8, "PBEsol": -11.4, "HSE06": -13.1, "DD-PBE0": -13.3, "r²SCAN's_slowest_and_fastest_cells": [-15.7, -9.8]}}, "by_cell": {"cell 1": {"search": "27 paths that a learned potential proposed, 488 pulls and 18 bands met 267 sites and 89 converged saddles, in 20,306 force calls, of which the last 5,261 gained little or nothing. It had gone on from a lower site that was found after it first ended.", "r²SCAN": {"lowest_site": {"film's_bonds_changed": {"broken": {"Ga–O": 5}, "made": {"Ga–O": 3}}, "neighbours_Å": "O 1.96, O 1.96, O 2.06, O 2.12", "guest's_Bader_charge_e": 1.0, "cell's_moment_μB": 1.0, "guest's_Hirshfeld_moment_μB": 0.85, "highest_filled_level": {"over_the_film's_valence_edge_eV": 1.05, "share_on_the_guest": 0.75}, "film's_strain_energy_eV": 3.35, "atoms_within_3.6_Å_of_the_guest_xyz": "O 0.48 -1.44 -1.24; O -1.00 1.23 1.15; O 0.26 -1.43 1.47; O -0.56 1.41 -1.47; Ga -2.23 0.62 -1.76; Ga -1.03 2.71 -0.21; Ga 0.54 -2.88 0.17; O -2.80 -0.88 -0.85; Ga -1.12 -1.31 2.68; Ga 1.61 -0.98 -2.58; Ga -2.97 0.93 1.33; O 3.49 -0.17 0.04; O -3.00 1.86 -0.44; O -1.28 -3.33 -0.24"}, "highest_top": {"distance_from_the_lowest_site_Å": 8.6, "film's_bonds_changed_since_then": {"broken": {"Ga–O": 7}, "made": {"Ga–O": 8}}, "neighbours_Å": "O 1.95, O 2.02, O 2.09, O 2.53, Ga 2.54, O 2.60, O 2.62", "guest's_Bader_charge_e": 1.02, "cell's_moment_μB": 1.0, "guest's_Hirshfeld_moment_μB": 0.86, "highest_filled_level": {"over_the_film's_valence_edge_eV": 1.16, "share_on_the_guest": 0.61}, "film's_strain_energy_eV": 5.27, "atoms_within_3.6_Å_of_the_guest_xyz": "O -0.93 -0.77 -1.53; O 0.98 0.81 1.57; O 1.48 -1.46 -0.09; O 1.73 1.73 -0.68; Ga 2.51 0.24 0.34; O -0.36 -1.33 2.21; O -1.27 1.79 -1.42; O -2.48 0.66 0.85; Ga -2.48 0.13 -1.12; Ga -1.85 -0.24 2.36; Ga 1.43 2.68 1.02; Ga 1.35 -0.55 2.86; Ga 1.15 -2.61 -1.52; Ga -0.51 -1.17 -3.26; O 1.29 -1.42 -3.01"}, "hops": [{"top_eV": 1.72, "neighbours_at_the_top_Å": "O 2.00, O 2.23, O 2.26, O 2.33, O 2.46", "next_site_eV": 0.64, "neighbours_there_Å": "O 1.95, O 2.04, O 2.06, O 2.10", "guest_moves_Å": 0.1, "film's_largest_move_Å": 0.8, "lesser_sites_passed": 2}, {"top_eV": 2.43, "neighbours_at_the_top_Å": "O 2.00, O 2.07, O 2.08, O 2.25", "next_site_eV": 1.74, "neighbours_there_Å": "O 2.06, O 2.06, O 2.09, O 2.16, O 2.32, O 2.51", "guest_moves_Å": 1.7, "film's_largest_move_Å": 0.6, "lesser_sites_passed": 1}, {"top_eV": 3.46, "neighbours_at_the_top_Å": "O 1.95, O 2.06, O 2.08, O 2.11", "next_site_eV": 1.22, "neighbours_there_Å": "O 2.04, O 2.05, O 2.06, O 2.11, O 2.26, Ga 2.57, O 2.59", "guest_moves_Å": 1.9, "film's_largest_move_Å": 2.0, "lesser_sites_passed": 1}, {"top_eV": 1.89, "neighbours_at_the_top_Å": "O 2.04, O 2.06, O 2.17, O 2.18, O 2.30", "next_site_eV": 0.59, "neighbours_there_Å": "O 2.06, O 2.08, O 2.10, O 2.14, O 2.30, O 2.49", "guest_moves_Å": 1.1, "film's_largest_move_Å": 0.9, "lesser_sites_passed": 2}, {"top_eV": 3.61, "neighbours_at_the_top_Å": "O 1.98, O 2.02, O 2.20, O 2.29, Ga 2.50", "next_site_eV": 3.04, "neighbours_there_Å": "O 1.99, O 2.03, O 2.05, O 2.27, O 2.42, Ga 2.45", "guest_moves_Å": 2.4, "film's_largest_move_Å": 1.1, "lesser_sites_passed": 1}, {"top_eV": 3.83, "neighbours_at_the_top_Å": "O 1.95, O 2.02, O 2.09, O 2.53, Ga 2.54, O 2.60, O 2.62", "next_site_eV": 1.54, "neighbours_there_Å": "O 2.01, O 2.06, O 2.07, O 2.13, O 2.26, Ga 2.58, Ga 2.70", "guest_moves_Å": 4.5, "film's_largest_move_Å": 0.6, "lesser_sites_passed": 5}], "film's_bonds_changed_at_the_end": {"broken": {"Ga–O": 5}, "made": {"Ga–O": 6}}, "lasting_change_in_the_film_eV": -0.98}}, "cell 2": {"search": "9 paths that a learned potential proposed, 340 pulls and 13 bands met 250 sites and 58 converged saddles, in 14,747 force calls, of which the last 5,493 gained little or nothing.", "r²SCAN": {"lowest_site": {"film's_bonds_changed": {"broken": {"Ga–O": 10}, "made": {"Ga–O": 9}}, "neighbours_Å": "O 1.87, O 1.96, O 2.01, O 2.09", "guest's_Bader_charge_e": 0.91, "cell's_moment_μB": 1.0, "guest's_Hirshfeld_moment_μB": 0.75, "highest_filled_level": {"over_the_film's_valence_edge_eV": 0.89, "share_on_the_guest": 0.63}, "lowest_empty_level": {"over_the_film's_valence_edge_eV": 1.77, "share_on_the_guest": 0.63}, "film's_strain_energy_eV": 3.57, "atoms_within_3.6_Å_of_the_guest_xyz": "O -0.09 -0.65 1.75; O 0.13 1.03 -1.66; O -1.97 0.10 -0.38; O 2.02 0.13 0.51; Ga -0.47 2.50 -0.73; Ga 1.74 -0.91 2.29; Ga 2.77 -0.57 -1.05; Ga -2.24 -0.95 -1.82; Ga -2.70 1.07 1.07; O 1.03 2.96 0.47; Ga 2.15 1.83 1.49; Ga 0.49 0.21 -3.31; O -1.99 2.74 0.22; Ga -1.42 -1.72 2.62; O 2.09 -0.55 -2.71; O -0.96 -1.07 -3.17; O -2.88 -0.84 1.88"}, "highest_top": {"distance_from_the_lowest_site_Å": 5.0, "film's_bonds_changed_since_then": {"broken": {"Ga–O": 5}, "made": {"Ga–O": 8}}, "neighbours_Å": "O 1.90, O 2.11, O 2.12, O 2.27, O 2.61, Ga 2.64, Ga 2.67", "guest's_Bader_charge_e": 0.92, "cell's_moment_μB": 1.0, "guest's_Hirshfeld_moment_μB": 0.79, "highest_filled_level": {"over_the_film's_valence_edge_eV": 0.52, "share_on_the_guest": 0.66}, "film's_strain_energy_eV": 3.45, "atoms_within_3.6_Å_of_the_guest_xyz": "O 0.14 1.86 0.37; O 0.57 -1.85 -0.84; O 1.46 -0.39 1.48; O -2.20 0.47 0.24; O -0.45 -2.05 1.54; Ga 2.24 1.24 0.64; Ga -1.32 -2.32 -0.17; Ga 2.10 -1.85 0.39; Ga -1.50 2.42 -0.32; Ga 0.22 -0.85 2.84; O -1.88 1.52 -1.92; O 3.07 -0.47 -0.59; O -2.29 -1.63 -1.63; Ga -3.13 0.10 -1.47; O 0.83 2.53 -2.28"}, "hops": [{"top_eV": 1.72, "neighbours_at_the_top_Å": "O 1.96, O 2.13, O 2.39, O 2.41, O 2.57, O 2.60, Ga 2.64", "next_site_eV": 0.58, "neighbours_there_Å": "O 2.02, O 2.06, O 2.10, O 2.20, O 2.60", "guest_moves_Å": 3.7, "film's_largest_move_Å": 0.9, "lesser_sites_passed": 5}, {"top_eV": 2.46, "neighbours_at_the_top_Å": "O 1.95, O 2.21, O 2.24, O 2.25, Ga 2.48", "next_site_eV": 1.5, "neighbours_there_Å": "O 1.98, O 2.09, O 2.20, O 2.26, O 2.41", "guest_moves_Å": 1.1, "film's_largest_move_Å": 1.5, "lesser_sites_passed": 2}, {"neighbours_at_the_top_Å": "O 1.90, O 2.11, O 2.12, O 2.27, O 2.61, Ga 2.64, Ga 2.67", "next_site_eV": 1.31, "neighbours_there_Å": "O 1.94, O 2.00, O 2.03, O 2.05", "guest_moves_Å": 2.0, "film's_largest_move_Å": 2.0}, {"top_eV": 2.37, "neighbours_at_the_top_Å": "O 1.98, O 2.10, O 2.13, O 2.35, O 2.43", "next_site_eV": 0.67, "neighbours_there_Å": "O 2.05, O 2.06, O 2.15, O 2.15, O 2.33", "guest_moves_Å": 1.8, "film's_largest_move_Å": 1.3, "lesser_sites_passed": 2}, {"top_eV": 2.64, "neighbours_at_the_top_Å": "O 2.07, O 2.07, O 2.19, O 2.29, Ga 2.59, O 2.66", "next_site_eV": 0.83, "neighbours_there_Å": "O 2.03, O 2.06, O 2.14, O 2.18, O 2.63, Ga 2.69", "guest_moves_Å": 3.7, "film's_largest_move_Å": 1.7, "lesser_sites_passed": 4}, {"top_eV": 1.97, "neighbours_at_the_top_Å": "O 2.00, O 2.02, O 2.37, O 2.57, Ga 2.93, Ga 3.00", "next_site_eV": 1.18, "neighbours_there_Å": "O 2.00, O 2.07, O 2.15, O 2.33", "guest_moves_Å": 1.7, "film's_largest_move_Å": 0.9}], "film's_bonds_changed_at_the_end": {"broken": {"Ga–O": 6}, "made": {"Ga–O": 6}}, "lasting_change_in_the_film_eV": -0.2}}}, "run_times": ["further relaxations at one charge, in r²SCAN at the searches' cutoff, in our DFT code, 2 runs (106 atoms): 104 to 112 s each on one H100.", "a stretch of the search for hops, in r²SCAN at the searches' cutoff, in our DFT code, 6 runs (106 atoms): 803 to 2,480 s each on one H100.", "searches for saddles and their ends with a learned potential, and not DFT, 6 runs (106 atoms): 279 to 740 s each on one shared H100.", "saddles from proposed paths, in r²SCAN at the searches' cutoff, in our DFT code, 3 runs (106 atoms): 320 to 545 s each on one H100.", "bands that could complete a lower chain, in r²SCAN at the searches' cutoff, in our DFT code, 3 runs (106 atoms): 100 to 151 s each on one H100.", "relaxations of the film with the guest taken out, in r²SCAN at the searches' cutoff, in our DFT code, 3 runs (105 atoms): 100 to 299 s each on 4 vCPUs (AMD EPYC 9755).", "single points in r²SCAN, with the search for lower states, in our DFT code, 9 runs (105 to 106 atoms): 46 to 958 s each on 8 vCPUs (AMD EPYC 9755).", "single points in r²SCAN, then r²SCAN+rVV10, then PBEsol, with the search for lower states, in our DFT code, 4 runs (106 atoms): 237 to 450 s each on 8 vCPUs (AMD EPYC 9755).", "single points in HSE06, then DD-PBE0, with the search for lower states, in our DFT code, 4 runs (106 atoms): 35 to 51 s each on one H100."]}